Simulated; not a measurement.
{"formula": "NbCo2Ni", "space_group": "R-3m", "property": "electric field gradients and quadrupole couplings", "method": {"name": "r²SCAN", "program": "our DFT code", "known_error": "In our tests on 74 crystals, none a known magnet or with a U, 83 quadrupole couplings lay typically 10% from the measured ones, but small ones can be far off, and in four salts with nearly degenerate d orbitals Fe's Mössbauer splittings were mostly 1.6 to 3 times too large."}, "notes": ["The gradients are for atoms at rest. Vzz is the tensor's principal value of largest size. A coupling is the size of eQVzz/h, for the isotope's tabulated quadrupole moment Q (Stone, IAEA, INDC(NDS)-0833, 2021). A site's number counts its element's sites in the structure's order.", "The gradient at Ni is less sure than the known error says. In our repeats of gradients over 0.3 × 10²¹ V/m² that passed our other checks, our DFT code's and VASP's sizes differed by over a quarter at 17 of 48 sites of Ni and 12 of 44 of Ir, against 4% of all others.", "The gradients are those of the magnetic state, whose order, uneven filling of the orbitals or slight distortion can give a site a gradient or an asymmetry that the structure's symmetry forbids. Where it makes a site's atoms differ, the largest is given. An NQR line leaves out the hyperfine field of that order, which would split it.", "The remaining notes are on the crystal's structure and ground state.", "r²SCAN puts the magnetic metals Cr, Fe and Co too low in energy beside many of their compounds, so one that has been made can seem unstable, most of all where that element is among its competing phases.", "r²SCAN can give a metal moments that are too large, or that the real one lacks, and can choose the wrong order."], "caution": "Some of these results are doubtful; see the notes after them.", "structure": {"cell": {"a": 5.143, "c": 18.678}, "sites": [["Nb", "3a", 0, 0, 0], ["Nb", "6c", 0, 0, 0.2159], ["Co", "18h", 0.1573, 0.8427, 0.5564], ["Ni", "9e", 0.5, 0, 0]], "relaxed_in": "r²SCAN", "starting_structure": "a guess, made by putting other elements into another crystal's structure, and relaxing or resizing it with learned potentials"}, "values": {"sites": {"Nb1": {"Vzz_1e21_V_per_m2": -3.6, "asymmetry": 0.0, "Vzz_axis": "along c", "isotope": "93Nb", "quadrupole_coupling_size_MHz": 27.8, "highest_NQR_line_MHz": 4.64}, "Nb2": {"Vzz_1e21_V_per_m2": -0.31, "asymmetry": 0.0, "Vzz_axis": "along c", "isotope": "93Nb", "quadrupole_coupling_size_MHz": 2.43, "highest_NQR_line_MHz": 0.405}, "Co": {"Vzz_1e21_V_per_m2": 1.36, "asymmetry": 0.65, "isotope": "59Co", "quadrupole_coupling_size_MHz": 13.8, "highest_NQR_line_MHz": 2.83}, "Ni": {"Vzz_1e21_V_per_m2": 2.53, "asymmetry": 0.68, "isotope": "61Ni", "quadrupole_coupling_size_MHz": 9.92, "highest_NQR_line_MHz": 5.32}}}, "ground_state": {"method": "r²SCAN", "program": "our DFT code", "energy_above_hull_meV_per_atom": 14, "magnetic_order": "ferromagnetic", "kind_of_order_is_decided_in_this_method": false}, "notes_on_the_results": {"notes": ["At Nb2, a coarser mesh of k-points changes the gradient by 14%.", "By Löwdin's projections, Nb1's d orbitals hold 4.47 electrons, and dxy + dx²−y² − (dxz + dyz)/2 − dz² is −0.05, with z along the axis of Vzz; Nb2's d orbitals hold 4.45 electrons, and dxy + dx²−y² − (dxz + dyz)/2 − dz² is −0.01, with z along the axis of Vzz. These counts move charge from anions to cations, so they compare only between sites with like neighbours, and to about 0.03 electron. A positive imbalance makes Vzz more positive, but uneven p orbitals, which aren't counted, often outweigh it.", "At Co and Ni, a coarser mesh of k-points may change the gradient by up to a quarter, or by 0.04 × 10²¹ V/m² where it is small.", "The remaining notes are on the crystal's structure and ground state.", "The magnetic order is undecided, since the lowest states are too close to rank with confidence."]}, "run_times": {"this_property": ["Our DFT code, r²SCAN single point with electric field gradients, 2 runs (12 atoms, spin-polarised): 35 s (675 k-points) and 94 s (1,600 k-points) on 16 vCPUs (AMD EPYC).", "Our DFT code, r²SCAN single point (12 atoms, 784 k-points, spin-polarised): 42 s on 16 vCPUs (AMD EPYC).", "Together these used 46 vCPU-minutes."]}}